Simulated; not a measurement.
{"material": "amorphous SiO₂/largely crystalline HfO₂ with an oxide layer of 75% Lu and 25% Ca", "family": "dipole layers between amorphous silica and largely crystalline hafnia", "design": {"dopant": "Ca", "codopant": "Lu", "share": 75}, "added_cations_1e14_per_cm2": {"Ca": 1.81, "Lu": 5.44}, "method": "Learned potentials made this structure. NEP89 quenched the two films, and PET-MAD relaxed them, and then, with every mass set to 25 u, melted the middle of the stack at 5000 K, held it at 3200 K for 4.5 ps, cooled it to 1400 K in 9 ps and then to 100 K, and relaxed it. r²SCAN at 500 eV (PAW, Γ point, dipole correction) then relaxed it for up to 12 steps, towards 0.12 eV/Å. Atoms tagged 0 stayed where the potentials put them, and those tagged 2 moved as one body. The undoped stacks' and crystalline oxides' values were calculated beforehand in the DFT code, with the same PAW files. A threshold shift is the vacuum step of a blank, which is the same stack with a layer of HfO₂, less this stack's.", "check_against_measurements": "This method missed its check: for six elements, differences between mean shifts were 0.32 V off, where 0.25 was allowed and predicting no change gives 0.44. That supports a large change's direction, and not its size. The other quantities are unchecked. No measured shift was compared for Ca. No measured shift was compared for Lu.", "limits": "There is no silicon channel, gate metal or fixed charge, and the layer was put at the interface by hand. The potentials have no explicit long-range electrostatics. PET-MAD's energies favour large dipoles more than r²SCAN's do, so it probably exaggerates differences between layers. The slab's free faces can set its gap. The melt's height is fixed by an assumed volume for each oxide, which the added thickness mostly repeats.", "note": "This is one small glass. Its step scatters from glass to glass by 0.6 to 1.2 V, depending on the layer, so only the mean of many is a prediction. A state's shares are as the DFT code divides it among the atoms, and another division would give other shares.", "zero_of_the_shifts": "The blank only adds HfO₂ to HfO₂, which should shift nothing, yet its vacuum step lies 0.26 ± 0.05 V from that of the stack with no layer, for an unknown cause. So the zero of these shifts is unsure by about that much, and those from the blank were mostly more negative than the measured ones.", "threshold_shift_of_all_cells_V": {"mean": -0.442, "standard_error": 0.078, "cells": 128, "mean_from_the_stack_with_no_layer": -0.178}, "r2SCAN": {"vacuum_step_hafnia_less_silica_eV": -2.727, "slab_gap_eV": 2.69, "highest_filled_state_shares": {"O": 0.93, "Si": 0.05, "Hf": 0.0, "Lu": 0.0, "Ca": 0.02}, "lowest_empty_state_shares": {"O": 0.4, "Si": 0.0, "Hf": 0.6, "Lu": 0.0, "Ca": 0.0}, "threshold_shift_V": 1.227, "largest_force_left_eV_per_angstrom": 0.109, "dopants": {"Ca": {"effective_coordination_number": 5.18, "oxygen_bond_angstrom": 2.365, "share_of_its_oxygens_on_Si": 0.83, "share_of_its_oxygens_on_Hf": 0.25}, "Lu": {"effective_coordination_number": 5.37, "oxygen_bond_angstrom": 2.207, "share_of_its_oxygens_on_Si": 0.68, "share_of_its_oxygens_on_Hf": 0.46}}, "Si_O_Si_bridges": 38, "oxygens_on_one_Si": 21, "O_O_bonds": 0}, "structure_from_the_learned_potentials": {"cell_angstrom": [10.5, 10.5, 29.0], "elements": "O Si O O O O Si O O O Si O O O Si O O Si O Si O Si O O O Si O Si Si O Si Si O O O O Si O O O O O Si O O O O O Si Si Si Si O O O O O O O O Si O O Si Si Si O O Si O Si O O Hf O Hf Hf Hf Hf O Hf O Hf Hf O O Hf O Hf O Hf O Hf O O Hf O O O Hf O Hf O O O O O O O O O O Hf O O O O O O O O O O O Hf Hf Hf O Hf O O Hf O O O O Hf O Hf O Hf O O O O O Lu Ca Lu O Lu O O O O Ca O O Lu Lu Lu O O", "tags": "0101000010011010010001010111010000100011110111101101010110111110100100111122112212211212121122221111122122211221212221111222122111121211122221211111111111111111111", "positions_angstrom": [[2.121, 7.28, 5.28], [5.787, 8.681, 9.954], [10.264, 1.556, 8.015], [5.377, 6.855, 13.143], [2.691, 8.242, 7.769], [8.355, 8.876, 6.834], [4.831, 10.38, 6.164], [0.05, 10.174, 6.054], [6.021, 10.007, 10.935], [6.27, 8.581, 8.402], [0.687, 0.964, 6.791], [2.689, 8.146, 12.233], [1.134, 2.678, 10.196], [10.127, 7.461, 5.651], [0.625, 1.468, 13.224], [0.096, 8.623, 8.067], [5.405, 4.219, 6.43], [4.962, 4.95, 10.137], [1.073, 3.748, 7.62], [0.381, 2.865, 8.774], [3.674, 9.359, 5.585], [10.122, 3.381, 11.038], [3.021, 3.514, 5.757], [10.078, 2.02, 12.056], [0.8, 4.905, 5.296], [1.902, 1.062, 16.31], [10.419, 4.591, 14.241], [6.293, 0.892, 16.926], [0.868, 6.426, 5.864], [4.426, 3.509, 10.332], [1.425, 3.586, 6.044], [3.498, 0.993, 8.386], [4.831, 1.484, 5.689], [4.603, 10.494, 7.756], [7.067, 0.768, 13.05], [6.742, 6.724, 6.672], [9.913, 8.779, 6.604], [4.023, 2.496, 7.988], [3.29, 0.754, 9.942], [8.597, 3.804, 11.784], [9.997, 1.152, 14.399], [0.066, 6.829, 13.021], [6.857, 8.356, 6.916], [3.782, 5.971, 10.783], [6.733, 3.86, 13.476], [9.581, 3.585, 9.495], [6.344, 5.05, 11.012], [1.055, 6.288, 7.482], [7.296, 4.661, 12.214], [0.742, 5.352, 13.036], [1.317, 7.613, 8.372], [6.729, 7.281, 12.39], [0.813, 2.128, 5.641], [1.337, 0.094, 12.68], [2.126, 0.716, 7.534], [2.895, 0.662, 15.099], [0.565, 4.603, 11.618], [6.137, 9.443, 5.92], [4.909, 9.516, 13.255], [1.67, 7.39, 9.941], [3.073, 7.42, 10.807], [1.67, 2.622, 13.544], [2.871, 1.371, 17.541], [5.452, 5.758, 7.043], [6.349, 9.959, 12.597], [3.242, 7.932, 6.252], [4.287, 6.706, 6.436], [4.163, 8.486, 10.166], [4.372, 2.923, 6.445], [5.309, 5.519, 8.65], [4.169, 1.608, 14.599], [7.86, 6.142, 12.756], [0.68, 4.55, 20.002], [4.276, 7.783, 14.528], [2.526, 3.336, 21.699], [4.276, 4.75, 22.185], [5.906, 3.466, 19.349], [9.7, 2.949, 19.63], [4.276, 9.997, 22.198], [6.03, 5.862, 21.905], [5.665, 6.661, 17.158], [9.525, 3.332, 21.703], [0.776, 4.748, 22.185], [2.655, 3.569, 19.555], [9.613, 8.718, 17.861], [2.526, 0.61, 21.902], [0.559, 5.307, 18.007], [4.275, 8.624, 23.67], [9.551, 9.863, 19.398], [7.772, 3.375, 23.658], [0.9, 8.372, 16.781], [1.248, 7.092, 18.711], [9.527, 2.082, 23.287], [2.525, 8.584, 21.715], [4.272, 3.378, 23.656], [0.777, 9.996, 22.198], [1.004, 2.428, 16.146], [7.456, 6.425, 16.005], [2.422, 9.258, 18.106], [2.641, 0.59, 19.299], [4.536, 7.438, 18.913], [7.778, 4.748, 22.188], [0.776, 6.182, 23.716], [7.004, 7.902, 18.201], [4.277, 0.939, 23.715], [6.023, 3.338, 21.701], [6.024, 8.585, 21.715], [9.385, 1.199, 18.621], [7.83, 3.835, 19.934], [0.777, 0.938, 23.717], [0.779, 3.376, 23.656], [5.501, 1.158, 15.513], [2.526, 7.329, 23.294], [2.25, 4.424, 17.715], [7.782, 6.182, 23.719], [9.526, 0.605, 21.907], [6.028, 0.61, 21.905], [4.277, 6.169, 15.781], [7.69, 9.886, 20.096], [4.06, 2.12, 19.628], [1.237, 2.045, 19.673], [9.527, 5.86, 21.901], [9.524, 8.582, 21.714], [4.276, 6.183, 23.714], [5.948, 9.027, 19.407], [7.775, 9.996, 22.2], [6.026, 2.086, 23.286], [9.794, 3.708, 17.797], [2.77, 8.028, 19.594], [5.669, 10.3, 17.94], [0.944, 9.884, 20.097], [2.527, 2.086, 23.284], [4.061, 9.763, 20.111], [2.525, 5.862, 21.9], [7.82, 0.355, 16.513], [5.65, 8.386, 15.809], [9.535, 1.78, 16.428], [7.776, 0.937, 23.72], [9.528, 7.328, 23.294], [0.776, 8.623, 23.67], [6.028, 7.331, 23.296], [4.277, 4.648, 20.087], [7.772, 8.622, 23.672], [8.272, 2.901, 15.545], [7.344, 8.682, 12.971], [2.234, 8.279, 15.172], [0.918, 8.654, 13.555], [2.845, 3.426, 11.71], [9.216, 6.275, 14.778], [6.378, 2.279, 17.76], [2.154, 4.111, 15.202], [9.822, 8.397, 15.203], [0.353, 6.327, 16.342], [2.298, 5.333, 13.451], [6.576, 7.536, 10.787], [6.157, 3.863, 15.708], [4.0, 3.14, 15.131], [0.698, 10.484, 16.552], [3.438, 10.404, 11.803], [7.863, 8.669, 16.315], [8.293, 2.301, 13.463], [4.159, 1.54, 12.992], [5.857, 4.827, 17.906]]}, "structure_after_r2SCAN": {"cell_angstrom": [10.5, 10.5, 29.0], "elements": "O Si O O O O Si O O O Si O O O Si O O Si O Si O Si O O O Si O Si Si O Si Si O O O O Si O O O O O Si O O O O O Si Si Si Si O O O O O O O O Si O O Si Si Si O O Si O Si O O Hf O Hf Hf Hf Hf O Hf O Hf Hf O O Hf O Hf O Hf O Hf O O Hf O O O Hf O Hf O O O O O O O O O O Hf O O O O O O O O O O O Hf Hf Hf O Hf O O Hf O O O O Hf O Hf O Hf O O O O O Lu Ca Lu O Lu O O O O Ca O O Lu Lu Lu O O", "tags": "0101000010011010010001010111010000100011110111101101010110111110100100111122112212211212121122221111122122211221212221111222122111121211122221211111111111111111111", "positions_angstrom": [[2.121, 7.28, 5.28], [5.81, 8.684, 9.94], [10.264, 1.556, 8.015], [5.392, 6.858, 13.073], [2.691, 8.242, 7.769], [8.355, 8.876, 6.834], [4.831, 10.38, 6.164], [0.05, 10.174, 6.054], [6.05, 10.013, 10.906], [6.27, 8.581, 8.402], [0.687, 0.964, 6.791], [2.729, 8.135, 12.212], [1.142, 2.676, 10.18], [10.127, 7.461, 5.651], [0.646, 1.48, 13.136], [0.096, 8.623, 8.067], [5.405, 4.219, 6.43], [4.99, 4.94, 10.12], [1.073, 3.748, 7.62], [0.381, 2.865, 8.774], [3.674, 9.359, 5.585], [10.136, 3.407, 10.994], [3.021, 3.514, 5.757], [10.081, 2.042, 11.997], [0.8, 4.905, 5.296], [1.939, 1.066, 16.189], [10.453, 4.585, 14.113], [6.334, 0.901, 16.801], [0.868, 6.426, 5.864], [4.513, 3.484, 10.333], [1.425, 3.586, 6.044], [3.498, 0.993, 8.386], [4.831, 1.484, 5.689], [4.603, 10.494, 7.756], [7.111, 0.765, 13.01], [6.742, 6.724, 6.672], [9.913, 8.779, 6.604], [4.023, 2.496, 7.988], [3.285, 0.77, 9.94], [8.629, 3.845, 11.745], [10.028, 1.155, 14.318], [0.091, 6.84, 12.922], [6.857, 8.356, 6.916], [3.798, 5.946, 10.765], [6.743, 3.869, 13.401], [9.576, 3.587, 9.466], [6.386, 5.097, 10.961], [1.055, 6.288, 7.482], [7.32, 4.686, 12.158], [0.777, 5.373, 12.924], [1.317, 7.613, 8.372], [6.757, 7.29, 12.354], [0.813, 2.128, 5.641], [1.348, 0.109, 12.596], [2.126, 0.716, 7.534], [2.942, 0.664, 14.989], [0.587, 4.642, 11.51], [6.137, 9.443, 5.92], [4.941, 9.532, 13.219], [1.693, 7.384, 9.938], [3.104, 7.4, 10.786], [1.696, 2.624, 13.464], [2.914, 1.394, 17.415], [5.452, 5.758, 7.043], [6.379, 9.966, 12.558], [3.242, 7.932, 6.252], [4.287, 6.706, 6.436], [4.19, 8.474, 10.16], [4.372, 2.923, 6.445], [5.309, 5.519, 8.65], [4.2, 1.628, 14.487], [7.885, 6.154, 12.728], [0.756, 4.532, 19.864], [4.288, 7.808, 14.434], [2.594, 3.286, 21.543], [4.344, 4.7, 22.029], [5.976, 3.481, 19.199], [9.767, 2.945, 19.477], [4.344, 9.947, 22.043], [6.099, 5.812, 21.749], [5.717, 6.678, 17.016], [9.593, 3.282, 21.547], [0.844, 4.698, 22.029], [2.715, 3.547, 19.381], [9.655, 8.707, 17.728], [2.594, 0.56, 21.747], [0.604, 5.321, 17.878], [4.343, 8.573, 23.514], [9.622, 9.851, 19.246], [7.84, 3.325, 23.502], [0.962, 8.366, 16.661], [1.32, 7.088, 18.571], [9.595, 2.031, 23.131], [2.593, 8.534, 21.559], [4.341, 3.328, 23.5], [0.845, 9.946, 22.043], [1.041, 2.43, 16.05], [7.492, 6.433, 15.873], [2.509, 9.253, 17.952], [2.715, 0.577, 19.151], [4.604, 7.442, 18.765], [7.846, 4.698, 22.032], [0.844, 6.132, 23.56], [7.067, 7.93, 18.042], [4.345, 0.889, 23.559], [6.091, 3.288, 21.545], [6.092, 8.535, 21.559], [9.438, 1.195, 18.496], [7.894, 3.858, 19.816], [0.845, 0.888, 23.561], [0.847, 3.326, 23.5], [5.531, 1.188, 15.407], [2.595, 7.279, 23.138], [2.279, 4.428, 17.558], [7.85, 6.132, 23.563], [9.594, 0.555, 21.752], [6.096, 0.56, 21.749], [4.297, 6.189, 15.677], [7.766, 9.848, 19.955], [4.126, 2.107, 19.486], [1.291, 2.022, 19.527], [9.596, 5.81, 21.745], [9.592, 8.531, 21.558], [4.344, 6.133, 23.558], [6.015, 9.022, 19.252], [7.843, 9.945, 22.045], [6.095, 2.036, 23.13], [9.827, 3.732, 17.675], [2.838, 8.027, 19.437], [5.703, 10.324, 17.826], [1.018, 9.834, 19.945], [2.595, 2.036, 23.128], [4.122, 9.743, 19.971], [2.593, 5.812, 21.744], [7.854, 0.365, 16.394], [5.673, 8.408, 15.708], [9.569, 1.799, 16.318], [7.845, 0.887, 23.564], [9.596, 7.278, 23.138], [0.845, 8.573, 23.514], [6.096, 7.281, 23.14], [4.319, 4.635, 19.94], [7.84, 8.572, 23.516], [8.306, 2.93, 15.465], [7.364, 8.686, 12.96], [2.266, 8.3, 15.07], [0.923, 8.67, 13.457], [2.872, 3.408, 11.619], [9.259, 6.255, 14.674], [6.446, 2.284, 17.644], [2.172, 4.131, 15.096], [9.872, 8.383, 15.096], [0.436, 6.308, 16.202], [2.331, 5.353, 13.343], [6.632, 7.558, 10.76], [6.171, 3.87, 15.604], [4.017, 3.153, 15.026], [0.756, 10.475, 16.452], [3.456, 10.381, 11.76], [7.914, 8.683, 16.152], [8.316, 2.322, 13.386], [4.201, 1.552, 12.888], [5.91, 4.838, 17.778]]}, "run_times": ["melt and quench of 2 cells with the learned potential PET-MAD, 64 runs (163 atoms): 2,431 to 6,362 s each on 4 vCPUs (AMD EPYC, Intel Xeon).", "r²SCAN relaxation, 128 runs (163 atoms): 152 to 1,458 s each on 16 vCPUs (AMD EPYC, Intel Xeon).", "HSE06 single point, 4 runs (163 atoms): 861 to 1,273 s each on 16 vCPUs (AMD EPYC, Intel Xeon)."]}